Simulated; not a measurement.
{"formula": "La8As3NS3", "space_group": "R-3m", "property": "magnetic ground state among collinear orders", "method": {"name": "r²SCAN+rVV10", "program": "dft", "known_error": "On metals with no moment on V to Ni or in an f shell in our tests, it told rightly whether a magnet has a net moment or is an antiferromagnet in 4 of 7, gave moments to 7 of 18 that have no magnetic order, and made weak magnets' moments several times too large. Its competing phases and elements may have used any of our builds. Put on one zero, their energies agreed within 0.13 meV per atom in nine of ten, but about one magnetic run in fifty ended in another state."}, "notes": ["The moments are spins alone, and a site's is that within a sphere whose radius is about 0.4 of its atom's shortest bond.", "A label such as La2 counts that element's sites, in the structure's order.", "r²SCAN+rVV10 can give a metal moments that are too large, or that the real one lacks, and can choose the wrong order."], "caution": "Some of these results are doubtful; see the notes after them.", "values": {"magnetic_order": "ferromagnetic", "kind_of_order_is_decided_in_this_method": false, "net_moment_μB_per_formula_unit": 1.28, "magnetisation_T": 0.035, "site_moments_μB": {"La2": 0.03}, "spin_polarisation_at_fermi_level_percent": -14, "list_of_orders": [{"order": "parallel spins", "energy_meV_per_magnetic_atom": 0}, {"order": "no moments", "energy_meV_per_magnetic_atom": 33}]}, "structure": {"cell": {"a": 8.421, "c": 20.527}, "sites": [["La", "6c", 0, 0, 0.2514], ["La", "18h", 0.1514, 0.8486, 0.0743], ["As", "9d", 0.5, 0, 0.5], ["N", "3a", 0, 0, 0], ["S", "9e", 0.5, 0, 0]], "relaxed_in": "r²SCAN+rVV10", "starting_structure": "a calculated one from the Alexandria database"}, "ground_state": {"method": "r²SCAN+rVV10", "program": "dft", "energy_above_hull_meV_per_atom": 74}, "notes_on_the_results": {"notes": ["By their coarse meshes of k-points, the list's energies can be several meV off.", "The polarisation is averaged over about 0.1 eV, and is negative since it favours the minority spin.", "The magnetic order is undecided, since a rougher run with opposed spins, which are slight within the atomic spheres, ended near or below parallel spins and wasn't followed up. The values are for the lowest of the other states. The pairs that N or S bridges at over 140° are La–N–La at 5.37 Å (180°); and La–S–La at 5.94 Å (180°).", "No state is clearly lower than this one, of those found from seven collinear starts. The list's distances and energies, per magnetic atom, are from rougher runs with fewer k-points, on the structure relaxed from parallel spins. With the two compared states relaxed and with the full k-points, the best other state lies 32 meV per magnetic atom higher. Most of the moment lies outside the spheres of the atoms that count as magnetic, so these energies aren't couplings between those atoms' spins. One rougher run, whose opposed spins are slight within the atomic spheres, ended 1.1 meV per magnetic atom below parallel spins, and isn't counted among the other states. So parallel spins may lead by less or not at all. The atoms that count as magnetic here are 3/4 of the La."]}}